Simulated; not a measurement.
{"formula": "Ti2Pd3", "space_group": "C2/m", "property": "relaxed structure and formation energy", "method": {"name": "r²SCAN", "program": "dft", "known_error": "On alloys and other crystals with few anions or none in our tests, it missed measured formation enthalpies by 0.05 eV per atom and volumes by 1.5% on average. Its competing phases and elements may have used any of our builds. Put on one zero, their energies agreed within 0.13 meV per atom in nine of ten, but about one magnetic run in fifty ended in another state."}, "notes": ["A learned potential took the relaxation's first steps, and DFT finished it. No distortion of lower symmetry was looked for, except any that an order of spins or orbitals brings, so the crystal may be unstable against one.", "The hull is built from a list of measured and predicted phases of these elements, in the same method. Most of those were relaxed by a learned potential and then loosely by DFT, which in a few left the potential's cell as it was.", "In our tests the cohesive energies of 22 transition metals missed by 0.4 eV per atom on average, and a compound carries its elements' errors in proportion.", "The states at the Fermi level are averaged over about 0.1 eV.", "A label such as Pd1 counts that element's sites, in the structure's order.", "The formation energy is relative to ω-Ti (lower in r²SCAN than its usual form) and fcc Pd (ferromagnetic in r²SCAN, unlike the real metal; the moments lower that metal by about 10 meV per Pd atom)."], "caution": "Some of these results are doubtful; see the notes after them.", "structure": {"cell": {"a": 8.787, "b": 3.88, "c": 6.121, "beta": 132.84}, "sites": [["Ti", "4i", 0.4263, 0, 0.2124], ["Pd", "2a", 0, 0, 0], ["Pd", "4i", 0.1988, 0, 0.6125]], "relaxed_in": "r²SCAN", "before_relaxation": {"source": "a calculated one from the Alexandria database", "space_group": "C2/m", "cell": {"a": 8.812, "b": 3.853, "c": 6.213, "beta": 132.47}, "sites": [["Ti", "4i", 0.4219, 0, 0.2085], ["Pd", "2a", 0, 0, 0], ["Pd", "4i", 0.1979, 0, 0.6113]]}}, "values": {"formation_energy_eV_per_atom": -0.582, "energy_above_hull_meV_per_atom": 34, "cohesive_energy_eV_per_atom": 4.92, "band_gap_eV": 0.0, "states_at_fermi_level_per_eV_per_atom": 0.75, "unenhanced_sommerfeld_coefficient_mJ_per_K2_per_mol_of_atoms": 1.77, "density_g_per_cm3": 9.01, "volume_Å3_per_atom": 15.3, "magnetic_order": "ferromagnetic", "kind_of_order_is_decided_in_this_method": false, "net_moment_μB_per_formula_unit": 1.26, "dimensions_of_bonding": 3, "is_polar": false, "nearest_neighbours_Å": {"Ti–Pd": 2.65}, "neighbours": {"Ti": "9 Pd at 2.65 to 3.02 Å and 3 Ti (1 at 2.81 and 2 at 3.03 Å) [cuboctahedron]", "Pd1": "6 Ti (4 at 2.65 and 2 at 3.02 Å) and 6 Pd (4 at 2.80 and 2 at 2.86 Å) [cuboctahedron]", "Pd2": "6 Ti (1 at 2.68, 3 at 2.74 and 2 at 2.78 Å) and 6 Pd (1 at 2.75, 2 at 2.80 and 3 at 2.86 Å) [cuboctahedron]"}, "lowest_mixture_of_other_formulas": [{"formula": "Ti3Pd5", "space_group": "P4/mmm", "share_of_atoms": 0.914, "formation_energy_eV_per_atom": -0.63, "structure_is_from": "the Materials Project"}, {"formula": "Ti2Pd", "space_group": "I4/mmm", "share_of_atoms": 0.086, "formation_energy_eV_per_atom": -0.453, "structure_is_from": "the Materials Project"}], "energy_above_that_mixture_meV_per_atom": 33}, "measured": ["Measured on Ti2Pd3 (Cmcm): volume 15.33 Å³/atom (diffraction)."], "notes_on_the_results": {"notes": ["The crystal lies 34 meV per atom above another structure of this formula, a measured one (COD 1522188) in space group Cmcm. That structure has a formation energy of −0.616 eV per atom and 15.4 Å³ per atom, and is listed with 10 atoms in its primitive cell. On its own mesh of k-points, that structure's gap is zero in r²SCAN.", "The magnetic order is undecided, since the lowest states are too close to rank with confidence. DFT often gives a metal weak moments that the real one lacks, so this one's may not be real."]}, "run_times": {"relaxation_and_ground_state": ["The learned potential PET-MAD, first guess at the structure, which DFT may not use (5 atoms): 12 s on 4 vCPUs (AMD EPYC).", "r²SCAN single point, 7 runs (5 atoms): from 6 s (135 k-points, spin-polarised) to 26 s (486 k-points, spin-polarised, light settings) on 4 vCPUs, summing to 1.8 min.", "r²SCAN single point, 8 runs (spin-polarised): from 7 s to 22 s (both of those: 10 atoms, 240 k-points, light settings) on 16 vCPUs, summing to 1.7 min.", "r²SCAN relaxation, 4 runs (spin-polarised): from 14 s (5 atoms, 1,215 k-points, 4 steps) to 31 s (10 atoms, 648 k-points, 6 steps) on 16 vCPUs (AMD EPYC), summing to 77 s.", "r²SCAN single point (5 atoms, 486 k-points, spin-polarised, light settings): 3.0 min on 4 vCPUs (Intel Xeon).", "r²SCAN single point, 6 runs (spin-polarised, light settings): from 32 s to 95 s (both of those: 10 atoms, 240 k-points) on 16 vCPUs, summing to 5.2 min.", "r²SCAN single point with band energies (5 atoms, 1,296 k-points, bands at 774 k-points, spin-polarised): 18 s on 16 vCPUs (AMD EPYC).", "Together these used 2.6 vCPU-hours."]}}